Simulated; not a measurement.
{"formula": "NaPbO(AsO4)", "space_group": "C2/c", "property": "spin–orbit splittings at the band edges", "method": {"name": "r²SCAN with spin–orbit coupling", "program": "dft", "known_error": "In our tests on 11 semiconductors with no atom heavier than tellurium, r²SCAN's split-off energies were typically 5% under the measured ones (in Carrier and Wei, arXiv:cond-mat/0403409), while its gaps are usually too narrow, and its spin splittings have had only one test against measurement (Sakano et al., arXiv:1205.3005)."}, "notes": ["The bands, and so the gap, were made self-consistent with spin–orbit coupling, with no atom moved.", "The crystal has an inversion, which with time reversal keeps every level twofold, so no band's spins are split.", "Coordinates of k are in the reciprocal axes of the conventional cell.", "The remaining notes are on the crystal's structure and ground state.", "The gap in r²SCAN is typically 20 to 30% too narrow, by our tests."], "values": {"r²SCAN_gap_without_the_coupling_eV": 1.85, "r²SCAN_gap_with_the_coupling_eV": 1.87, "valence_top_at": "near k = (0.49, 0.48, 0)", "conduction_bottom_at": "Γ", "valence_spin_splitting_meV": 0, "valence_spin_splitting_coefficient_α_eV_Å": 0, "conduction_spin_splitting_meV": 0, "conduction_spin_splitting_coefficient_α_eV_Å": 0}, "structure": {"cell": {"a": 7.024, "b": 9.234, "c": 7.379, "beta": 113.8}, "sites": [["Na", "4e", 0, 0.338, 0.25], ["Pb", "4a", 0, 0, 0], ["As", "4e", 0, 0.6793, 0.25], ["O", "4e", 0, 0.0942, 0.25], ["O", "8f", 0.1184, 0.2162, 0.6368], ["O", "8f", 0.1698, 0.4326, 0.9214]], "relaxed_in": "r²SCAN", "starting_structure": "a calculated one from the Alexandria database"}, "ground_state": {"method": "r²SCAN", "program": "dft", "energy_above_hull_meV_per_atom": 10, "magnetic_order": "none"}, "notes_on_the_results": {"notes": ["Without the coupling, neither edge is a threefold level that lies clear of the other bands, so no split-off energy is given."]}, "run_times": {"this_property": ["r²SCAN+SOC single point with band energies (16 atoms, 45 k-points, with a search for the band edges over many further k-points): 23 s on 16 vCPUs (Intel Xeon)."]}}